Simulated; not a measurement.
{"material": "amorphous B₂Hf₂O₇ on GaP", "family": "amorphous insulators on silicon, germanium and other cubic channels", "design": {"channel": "GaP", "host": "Hf", "guest": "B", "share": 0.5, "nitrogen": 0}, "what": "one periodic stack of amorphous B₂Hf₂O₇ and GaP(001), with two interfaces", "formula": "Ga48Hf24B24O96P40", "method": "A stack is periodic, with two abrupt interfaces on GaP(001), and has no native oxide, interlayer, hydrogen or fixed charge. Both of the channel's faces end in Ga. The insulator has just enough extra anions to take the electrons of the faces' cut bonds. The insulator was melted and quenched between the faces by the learned potential PET-MAD, with every mass set to 25 u, under restraints that keep the channel whole, its back bonds free of anions, the anions apart and the film unpolarised. Then r²SCAN relaxed it for up to about eight steps at one k-point, with the channel's inner planes held, and lined up the two sides by the potentials at their atoms. The insulator's edges are medians over 6 cells of the glass alone, which PET-MAD quenched and r²SCAN relaxed. They are from PBE0 with 1/ε∞ of exact exchange, in one snapshot of PET-MAD's zero-point and 300 K vibrations. The channel's edges are HSE06's at r²SCAN's lattice, with the valence edge raised as spin–orbit coupling raises r²SCAN's. The code is our DFT code, but for the channel's lattice and spin–orbit shift and the glass's ε∞, which are VASP's.", "check_against_measurements": {"summary": "This method failed its check, against internal photoemission from one group on 12 channels and photoemission from seven groups on silicon. Between channels, a change in the insulator's conduction edge over the channel's valence edge was 0.68 eV off (root mean square), where 0.5 was allowed and predicting no change gives 0.70. A change of insulator was 0.69 eV off for electrons, against 0.64, and 0.87 for holes, against 0.92. Without silica, both were about twice as far off as predicting no change. Against internal photoemission, the conduction edges of insulators other than silica lay 0.5 eV too low on silicon, on average, and 0.5 eV too high on germanium. Barriers for holes were 0.7 eV too high on average, and Al₂O₃'s and HfO₂'s on silicon 0.9 to 2.3 eV too high. Nine of the alloy channels weren't compared, SiGe among them. The channel's gap, which the barrier for electrons subtracts, is unchecked, as are the density, the permittivity and the bonds.", "properties": {}}, "caveats": ["The potential feels no long-range field, and it sets where the ions near the interface end up, and so the interface's dipole. Melting eight pairs again in r²SCAN moved their mean barriers by up to 0.7 eV, and the standard errors leave that out.", "A stack has a gap if r²SCAN gives it over 0.3 eV at its one k-point. The others are averaged in, and the mean is unsound if they are the majority.", "By our own rule, a cell is partly crystallised if its cations' strongest Bragg peak is over half a perfect crystal's. Glassy ones have 0.15 to 0.4 of it, and some lie between.", "The hybrid's gaps of these glasses can miss those of real films by about 2 eV either way. Silica's is 9.9 eV against a measured 8.9 (Afanas'ev and Stesmans, 2000)."], "this_stack": {"electron_barrier_ev": 2.731, "hole_barrier_ev": 2.354, "r2scan_gap_at_one_k_point_ev": 2.372}, "mean_of_all_stacks": {"electron_barrier_ev": 2.254, "hole_barrier_ev": 2.831, "percent_with_a_gap": 100.0}, "partly_crystallised": false, "strongest_bragg_peak_of_the_cations": 0.199, "mean_atom_of_the_channel_faces": {"bonds_to_insulator_anions": 2.0, "bonds_to_insulator_cations": 0.0, "bonds_along_the_face": 0.0, "share_with_under_four_bonds": 0.0}, "largest_force_left_ev_angstrom": 0.174, "quench_ps": 13.8, "structure_from_learned_potential": {"lattice_angstrom": [[10.9, 0.0, 0.0], [0.0, 10.9, 0.0], [0.0, 0.0, 33.368]], "sites_fractional": [["Ga", 0.0504, 0.0192, 0.4158], ["Ga", 0.2609, 0.2441, 0.4025], ["Ga", 0.9775, 0.4892, 0.4069], ["Ga", 0.2512, 0.7558, 0.405], ["Ga", 0.4595, 0.9723, 0.4064], ["Ga", 0.7613, 0.2608, 0.4048], ["Ga", 0.4731, 0.4653, 0.4157], ["Ga", 0.7546, 0.7492, 0.4099], ["P", 0.1205, 0.3724, 0.3689], ["P", 0.3742, 0.1157, 0.3612], ["P", 0.1191, 0.8739, 0.3672], ["P", 0.3774, 0.6163, 0.3708], ["P", 0.6207, 0.3754, 0.3683], ["P", 0.8889, 0.1186, 0.3734], ["P", 0.6177, 0.8694, 0.3714], ["P", 0.8728, 0.6264, 0.3658], ["Ga", 0.9993, 0.2469, 0.3275], ["Ga", 0.2448, 0.9948, 0.3244], ["Ga", 0.9974, 0.7478, 0.3258], ["Ga", 0.2476, 0.499, 0.328], ["Ga", 0.5018, 0.2485, 0.3258], ["Ga", 0.7492, 0.9975, 0.3302], ["Ga", 0.4991, 0.7456, 0.3279], ["Ga", 0.7471, 0.4991, 0.3268], ["P", 0.125, 0.125, 0.2858], ["P", 0.375, 0.375, 0.2858], ["P", 0.125, 0.625, 0.2858], ["P", 0.375, 0.875, 0.2858], ["P", 0.625, 0.125, 0.2858], ["P", 0.875, 0.375, 0.2858], ["P", 0.625, 0.625, 0.2858], ["P", 0.875, 0.875, 0.2858], ["Ga", 0.0, 0.0, 0.245], ["Ga", 0.25, 0.25, 0.245], ["Ga", 0.0, 0.5, 0.245], ["Ga", 0.25, 0.75, 0.245], ["Ga", 0.5, 0.0, 0.245], ["Ga", 0.75, 0.25, 0.245], ["Ga", 0.5, 0.5, 0.245], ["Ga", 0.75, 0.75, 0.245], ["P", 0.125, 0.375, 0.2042], ["P", 0.375, 0.125, 0.2042], ["P", 0.125, 0.875, 0.2042], ["P", 0.375, 0.625, 0.2042], ["P", 0.625, 0.375, 0.2042], ["P", 0.875, 0.125, 0.2042], ["P", 0.625, 0.875, 0.2042], ["P", 0.875, 0.625, 0.2042], ["Ga", 0.0, 0.25, 0.1633], ["Ga", 0.25, 0.0, 0.1633], ["Ga", 0.0, 0.75, 0.1633], ["Ga", 0.25, 0.5, 0.1633], ["Ga", 0.5, 0.25, 0.1633], ["Ga", 0.75, 0.0, 0.1633], ["Ga", 0.5, 0.75, 0.1633], ["Ga", 0.75, 0.5, 0.1633], ["P", 0.125, 0.125, 0.1225], ["P", 0.375, 0.375, 0.1225], ["P", 0.125, 0.625, 0.1225], ["P", 0.375, 0.875, 0.1225], ["P", 0.625, 0.125, 0.1225], ["P", 0.875, 0.375, 0.1225], ["P", 0.625, 0.625, 0.1225], ["P", 0.875, 0.875, 0.1225], ["Ga", 0.003, 0.998, 0.0788], ["Ga", 0.2509, 0.2449, 0.0812], ["Ga", 0.9969, 0.5003, 0.0808], ["Ga", 0.253, 0.7504, 0.0823], ["Ga", 0.4996, 0.0055, 0.0825], ["Ga", 0.753, 0.2456, 0.0806], ["Ga", 0.5073, 0.4965, 0.0819], ["Ga", 0.7569, 0.7444, 0.0811], ["P", 0.1257, 0.3717, 0.042], ["P", 0.3749, 0.1218, 0.0367], ["P", 0.1341, 0.8667, 0.0368], ["P", 0.3877, 0.6306, 0.0441], ["P", 0.6306, 0.3722, 0.0389], ["P", 0.8752, 0.123, 0.0377], ["P", 0.6351, 0.8851, 0.0474], ["P", 0.8751, 0.6178, 0.0357], ["Ga", 0.9837, 0.2691, 0.0003], ["Ga", 0.2831, 0.9666, 0.9962], ["Ga", 0.0358, 0.7122, 0.998], ["Ga", 0.26, 0.5014, 0.0086], ["Ga", 0.4805, 0.2721, 0.9999], ["Ga", 0.7576, 0.9785, 0.9982], ["Ga", 0.5158, 0.7652, 0.0074], ["Ga", 0.759, 0.4781, 0.9918], ["O", 0.2921, 0.3363, 0.8176], ["B", 0.9235, 0.4219, 0.8273], ["B", 0.6105, 0.2146, 0.7981], ["O", 0.7152, 0.0286, 0.8718], ["B", 0.1376, 0.5927, 0.4719], ["Hf", 0.6342, 0.1422, 0.9154], ["B", 0.3618, 0.3565, 0.6471], ["O", 0.5078, 0.6545, 0.6115], ["O", 0.8438, 0.3657, 0.8505], ["O", 0.1714, 0.5643, 0.5104], ["O", 0.8899, 0.3857, 0.9723], ["O", 0.7666, 0.2544, 0.9157], ["Hf", 0.5907, 0.029, 0.5689], ["O", 0.1868, 0.1401, 0.6012], ["O", 0.9161, 0.484, 0.624], ["O", 0.8322, 0.2887, 0.4971], ["B", 0.0933, 0.8716, 0.499], ["O", 0.992, 0.481, 0.5426], ["Hf", 0.8649, 0.9163, 0.8577], ["O", 0.1923, 0.5773, 0.8437], ["O", 0.2298, 0.7495, 0.9025], ["Hf", 0.1463, 0.2353, 0.8254], ["B", 0.9839, 0.5649, 0.6454], ["Hf", 0.6458, 0.7784, 0.7722], ["O", 0.0446, 0.2271, 0.8751], ["O", 0.3685, 0.9455, 0.8662], ["B", 0.8262, 0.3941, 0.4746], ["B", 0.8966, 0.816, 0.944], ["B", 0.3823, 0.8404, 0.6793], ["Hf", 0.5618, 0.9501, 0.8407], ["O", 0.8694, 0.2409, 0.5836], ["O", 0.44, 0.6779, 0.5471], ["O", 0.6283, 0.3292, 0.7967], ["O", 0.9542, 0.9834, 0.8106], ["O", 0.2967, 0.4781, 0.9075], ["O", 0.8426, 0.8622, 0.4383], ["B", 0.758, 0.6123, 0.4797], ["O", 0.4177, 0.1158, 0.5793], ["O", 0.0422, 0.5408, 0.4535], ["O", 0.4671, 0.6489, 0.9252], ["O", 0.5897, 0.1688, 0.5275], ["O", 0.3822, 0.4112, 0.9836], ["B", 0.9645, 0.7669, 0.6809], ["Hf", 0.1461, 0.5943, 0.914], ["O", 0.6484, 0.7422, 0.9748], ["O", 0.2141, 0.8539, 0.511], ["O", 0.5324, 0.8551, 0.582], ["O", 0.808, 0.8124, 0.9143], ["O", 0.1703, 0.0999, 0.5342], ["Hf", 0.5024, 0.5001, 0.5798], ["O", 0.6528, 0.0421, 0.9618], ["O", 0.9957, 0.9739, 0.8964], ["Hf", 0.5178, 0.2227, 0.4784], ["Hf", 0.6325, 0.4988, 0.8246], ["B", 0.1119, 0.4746, 0.5348], ["O", 0.3499, 0.2408, 0.6618], ["O", 0.7694, 0.7085, 0.5044], ["O", 0.3438, 0.1971, 0.5006], ["O", 0.9092, 0.5493, 0.8186], ["O", 0.844, 0.0705, 0.4921], ["Hf", 0.2946, 0.2438, 0.5557], ["B", 0.1084, 0.0957, 0.5708], ["O", 0.38, 0.3286, 0.4292], ["B", 0.8558, 0.6377, 0.8463], ["O", 0.5616, 0.4081, 0.4661], ["Hf", 0.3499, 0.477, 0.8474], ["O", 0.0768, 0.7451, 0.7778], ["O", 0.7032, 0.9496, 0.6677], ["O", 0.4243, 0.5675, 0.4708], ["O", 0.0622, 0.7536, 0.7076], ["B", 0.7801, 0.8853, 0.692], ["O", 0.6995, 0.1862, 0.4517], ["O", 0.5919, 0.1019, 0.7989], ["O", 0.0942, 0.9484, 0.4653], ["O", 0.47, 0.5673, 0.8154], ["O", 0.5199, 0.4259, 0.8741], ["O", 0.9281, 0.6738, 0.6567], ["O", 0.0557, 0.9394, 0.7478], ["Hf", 0.1159, 0.0882, 0.9133], ["O", 0.1836, 0.3821, 0.5488], ["O", 0.992, 0.8356, 0.5173], ["O", 0.5319, 0.033, 0.6374], ["O", 0.7427, 0.6078, 0.8635], ["O", 0.1573, 0.5947, 0.9757], ["O", 0.5568, 0.8287, 0.8892], ["O", 0.5324, 0.7915, 0.4727], ["B", 0.3666, 0.0707, 0.8711], ["O", 0.7164, 0.6168, 0.4412], ["B", 0.5398, 0.8878, 0.4981], ["O", 0.4014, 0.8534, 0.9766], ["O", 0.5231, 0.2711, 0.9458], ["O", 0.77, 0.0463, 0.5796], ["Hf", 0.3648, 0.7394, 0.494], ["O", 0.684, 0.6043, 0.7804], ["O", 0.4561, 0.0723, 0.4503], ["O", 0.9217, 0.7381, 0.8497], ["O", 0.1033, 0.5459, 0.6556], ["O", 0.9932, 0.7325, 0.9442], ["O", 0.2494, 0.9974, 0.9428], ["O", 0.1888, 0.5298, 0.7475], ["B", 0.7928, 0.175, 0.4822], ["O", 0.3909, 0.3691, 0.6054], ["Hf", 0.4807, 0.4572, 0.932], ["O", 0.0021, 0.494, 0.9007], ["O", 0.3339, 0.8794, 0.4338], ["Hf", 0.8264, 0.8818, 0.4958], ["O", 0.3356, 0.7315, 0.6919], ["O", 0.0295, 0.382, 0.8083], ["O", 0.8993, 0.8729, 0.6799], ["O", 0.1828, 0.1244, 0.4333], ["Hf", 0.3481, 0.0829, 0.6339], ["O", 0.9902, 0.0613, 0.576], ["O", 0.6615, 0.5136, 0.9459], ["B", 0.4772, 0.4711, 0.4898], ["O", 0.8867, 0.8888, 0.9772], ["O", 0.0384, 0.211, 0.9506], ["O", 0.1149, 0.1097, 0.7861], ["O", 0.5079, 0.8642, 0.6846], ["O", 0.2136, 0.6804, 0.4543], ["O", 0.3481, 0.4578, 0.6699], ["O", 0.7931, 0.4959, 0.4946], ["Hf", 0.3813, 0.8251, 0.916], ["B", 0.8744, 0.1161, 0.5799], ["B", 0.064, 0.8161, 0.7449], ["Hf", 0.2365, 0.5812, 0.693], ["Hf", 0.9259, 0.331, 0.9097], ["O", 0.7185, 0.8548, 0.82], ["O", 0.4246, 0.9274, 0.5117], ["O", 0.8561, 0.3846, 0.4334], ["Hf", 0.8522, 0.4156, 0.5745], ["O", 0.6722, 0.4561, 0.5776], ["O", 0.5, 0.8599, 0.7929], ["O", 0.2559, 0.1332, 0.8701], ["Hf", 0.656, 0.6963, 0.9194], ["O", 0.4822, 0.1195, 0.8743], ["O", 0.4481, 0.4227, 0.5264], ["O", 0.7433, 0.8379, 0.7275], ["B", 0.0396, 0.0087, 0.7824], ["Hf", 0.2763, 0.0265, 0.4816], ["B", 0.4944, 0.7391, 0.5814], ["O", 0.3103, 0.9289, 0.6621], ["Hf", 0.0958, 0.5761, 0.7947], ["B", 0.5791, 0.9476, 0.6637], ["O", 0.6449, 0.9328, 0.5147]]}, "structure_after_r2scan": {"lattice_angstrom": [[10.9, 0.0, 0.0], [0.0, 10.9, 0.0], [0.0, 0.0, 33.368]], "sites_fractional": [["Ga", 0.0473, 0.0289, 0.4152], ["Ga", 0.2613, 0.249, 0.4004], ["Ga", 0.9801, 0.4953, 0.4071], ["Ga", 0.2476, 0.7642, 0.4048], ["Ga", 0.4563, 0.9767, 0.4084], ["Ga", 0.7613, 0.2683, 0.4036], ["Ga", 0.4778, 0.4702, 0.413], ["Ga", 0.749, 0.7527, 0.4104], ["P", 0.1195, 0.3774, 0.3683], ["P", 0.3749, 0.1167, 0.3607], ["P", 0.1169, 0.881, 0.3667], ["P", 0.3754, 0.6216, 0.3716], ["P", 0.6213, 0.3795, 0.3668], ["P", 0.8874, 0.1237, 0.3731], ["P", 0.6143, 0.8736, 0.3721], ["P", 0.8726, 0.6318, 0.3666], ["Ga", 0.0, 0.2489, 0.3271], ["Ga", 0.2457, 0.9959, 0.3241], ["Ga", 0.9983, 0.7502, 0.3259], ["Ga", 0.2491, 0.5013, 0.3278], ["Ga", 0.5019, 0.249, 0.3255], ["Ga", 0.7486, 0.9984, 0.3304], ["Ga", 0.4991, 0.7476, 0.3281], ["Ga", 0.7504, 0.5028, 0.3265], ["P", 0.125, 0.125, 0.2858], ["P", 0.375, 0.375, 0.2858], ["P", 0.125, 0.625, 0.2858], ["P", 0.375, 0.875, 0.2858], ["P", 0.625, 0.125, 0.2858], ["P", 0.875, 0.375, 0.2858], ["P", 0.625, 0.625, 0.2858], ["P", 0.875, 0.875, 0.2858], ["Ga", 0.0, 0.0, 0.245], ["Ga", 0.25, 0.25, 0.245], ["Ga", 0.0, 0.5, 0.245], ["Ga", 0.25, 0.75, 0.245], ["Ga", 0.5, 0.0, 0.245], ["Ga", 0.75, 0.25, 0.245], ["Ga", 0.5, 0.5, 0.245], ["Ga", 0.75, 0.75, 0.245], ["P", 0.125, 0.375, 0.2042], ["P", 0.375, 0.125, 0.2042], ["P", 0.125, 0.875, 0.2042], ["P", 0.375, 0.625, 0.2042], ["P", 0.625, 0.375, 0.2042], ["P", 0.875, 0.125, 0.2042], ["P", 0.625, 0.875, 0.2042], ["P", 0.875, 0.625, 0.2042], ["Ga", 0.0, 0.25, 0.1633], ["Ga", 0.25, 0.0, 0.1633], ["Ga", 0.0, 0.75, 0.1633], ["Ga", 0.25, 0.5, 0.1633], ["Ga", 0.5, 0.25, 0.1633], ["Ga", 0.75, 0.0, 0.1633], ["Ga", 0.5, 0.75, 0.1633], ["Ga", 0.75, 0.5, 0.1633], ["P", 0.125, 0.125, 0.1225], ["P", 0.375, 0.375, 0.1225], ["P", 0.125, 0.625, 0.1225], ["P", 0.375, 0.875, 0.1225], ["P", 0.625, 0.125, 0.1225], ["P", 0.875, 0.375, 0.1225], ["P", 0.625, 0.625, 0.1225], ["P", 0.875, 0.875, 0.1225], ["Ga", 0.0021, 0.9967, 0.0798], ["Ga", 0.2495, 0.2472, 0.0816], ["Ga", 0.9942, 0.5025, 0.0812], ["Ga", 0.251, 0.7514, 0.0822], ["Ga", 0.4971, 0.0077, 0.0826], ["Ga", 0.75, 0.2476, 0.0813], ["Ga", 0.5036, 0.4985, 0.0821], ["Ga", 0.7542, 0.7478, 0.0808], ["P", 0.1228, 0.3741, 0.0427], ["P", 0.3714, 0.1244, 0.0371], ["P", 0.1277, 0.8646, 0.0372], ["P", 0.3837, 0.6313, 0.0434], ["P", 0.624, 0.3722, 0.0398], ["P", 0.8719, 0.1209, 0.0401], ["P", 0.6327, 0.8898, 0.0467], ["P", 0.8707, 0.6189, 0.0358], ["Ga", 0.9791, 0.2667, 0.0043], ["Ga", 0.2729, 0.9712, 0.998], ["Ga", 0.0283, 0.7125, 0.9966], ["Ga", 0.2529, 0.5041, 0.0076], ["Ga", 0.4752, 0.275, 0.9995], ["Ga", 0.7562, 0.984, 0.9977], ["Ga", 0.5113, 0.768, 0.0076], ["Ga", 0.7473, 0.4824, 0.9936], ["O", 0.2827, 0.3532, 0.8191], ["B", 0.9075, 0.4276, 0.8184], ["B", 0.5564, 0.205, 0.7972], ["O", 0.702, 0.0352, 0.8702], ["B", 0.1276, 0.6122, 0.4725], ["Hf", 0.6345, 0.1573, 0.9125], ["B", 0.3257, 0.3931, 0.6449], ["O", 0.4932, 0.6838, 0.6128], ["O", 0.8052, 0.3677, 0.8256], ["O", 0.1553, 0.5979, 0.5122], ["O", 0.8767, 0.3791, 0.9763], ["O", 0.7598, 0.2812, 0.9034], ["Hf", 0.5754, 0.059, 0.57], ["O", 0.1713, 0.1845, 0.5977], ["O", 0.8565, 0.533, 0.6205], ["O", 0.8334, 0.2933, 0.4945], ["B", 0.0814, 0.892, 0.4997], ["O", 0.9765, 0.5218, 0.5455], ["Hf", 0.8466, 0.9191, 0.8572], ["O", 0.1924, 0.5939, 0.8437], ["O", 0.2162, 0.7564, 0.9062], ["Hf", 0.1363, 0.2507, 0.828], ["B", 0.9231, 0.602, 0.6461], ["Hf", 0.5928, 0.7357, 0.7848], ["O", 0.0318, 0.2374, 0.8771], ["O", 0.3527, 0.9567, 0.872], ["B", 0.825, 0.4, 0.4732], ["B", 0.8852, 0.8178, 0.9444], ["B", 0.322, 0.8746, 0.6726], ["Hf", 0.5415, 0.9487, 0.8432], ["O", 0.8448, 0.2852, 0.5818], ["O", 0.4223, 0.7089, 0.549], ["O", 0.5678, 0.3197, 0.7966], ["O", 0.9301, 0.9921, 0.8106], ["O", 0.2907, 0.4845, 0.9056], ["O", 0.8327, 0.8652, 0.44], ["B", 0.7484, 0.6175, 0.4801], ["O", 0.4061, 0.1529, 0.5787], ["O", 0.042, 0.5431, 0.4545], ["O", 0.4567, 0.6528, 0.9265], ["O", 0.5787, 0.1882, 0.5255], ["O", 0.3722, 0.41, 0.9827], ["B", 0.9029, 0.7788, 0.6931], ["Hf", 0.1396, 0.5966, 0.9117], ["O", 0.6435, 0.7419, 0.9755], ["O", 0.2022, 0.8775, 0.5122], ["O", 0.5116, 0.8872, 0.5848], ["O", 0.7939, 0.8204, 0.9157], ["O", 0.1588, 0.1286, 0.532], ["Hf", 0.4753, 0.5353, 0.5788], ["O", 0.6717, 0.0665, 0.9599], ["O", 0.98, 0.9809, 0.8954], ["Hf", 0.5089, 0.2386, 0.4756], ["Hf", 0.6443, 0.472, 0.826], ["B", 0.093, 0.5059, 0.5348], ["O", 0.3252, 0.2795, 0.6617], ["O", 0.759, 0.7119, 0.5054], ["O", 0.3353, 0.2203, 0.498], ["O", 0.9111, 0.5576, 0.8219], ["O", 0.8284, 0.0755, 0.4899], ["Hf", 0.286, 0.2819, 0.5519], ["B", 0.0931, 0.1376, 0.5678], ["O", 0.3835, 0.3339, 0.4253], ["B", 0.8488, 0.6388, 0.8492], ["O", 0.5388, 0.4319, 0.4673], ["Hf", 0.3526, 0.4949, 0.8454], ["O", 0.0539, 0.7596, 0.7814], ["O", 0.6516, 0.9488, 0.6777], ["O", 0.4017, 0.5936, 0.4743], ["O", 0.0174, 0.7663, 0.7118], ["B", 0.6992, 0.8702, 0.7057], ["O", 0.6911, 0.2019, 0.4502], ["O", 0.5444, 0.0908, 0.7979], ["O", 0.0831, 0.9678, 0.4658], ["O", 0.4816, 0.5849, 0.8147], ["O", 0.5129, 0.4326, 0.8739], ["O", 0.8665, 0.7038, 0.663], ["O", 0.042, 0.9532, 0.7502], ["Hf", 0.1031, 0.0903, 0.9133], ["O", 0.1586, 0.4037, 0.5436], ["O", 0.9799, 0.8548, 0.5178], ["O", 0.5043, 0.0611, 0.641], ["O", 0.7396, 0.6003, 0.8667], ["O", 0.1484, 0.593, 0.9741], ["O", 0.5444, 0.8385, 0.8944], ["O", 0.5258, 0.814, 0.475], ["B", 0.3552, 0.0823, 0.8752], ["O", 0.7065, 0.6213, 0.4416], ["B", 0.5304, 0.9089, 0.501], ["O", 0.3945, 0.8605, 0.9789], ["O", 0.5224, 0.2771, 0.946], ["O", 0.7531, 0.0872, 0.5823], ["Hf", 0.3516, 0.7645, 0.4936], ["O", 0.6944, 0.5799, 0.7842], ["O", 0.4485, 0.0849, 0.4499], ["O", 0.9091, 0.7433, 0.8531], ["O", 0.0408, 0.5745, 0.6561], ["O", 0.978, 0.73, 0.9436], ["O", 0.233, 0.0024, 0.9453], ["O", 0.1653, 0.5539, 0.7459], ["B", 0.7846, 0.1833, 0.4804], ["O", 0.3621, 0.4032, 0.6038], ["Hf", 0.4715, 0.4611, 0.932], ["O", 0.9925, 0.4908, 0.9005], ["O", 0.3298, 0.8855, 0.4348], ["Hf", 0.8118, 0.889, 0.4968], ["O", 0.2651, 0.7684, 0.683], ["O", 0.023, 0.3903, 0.806], ["O", 0.8266, 0.8653, 0.7076], ["O", 0.1797, 0.1345, 0.4318], ["Hf", 0.3261, 0.1233, 0.6321], ["O", 0.9725, 0.1107, 0.5728], ["O", 0.6509, 0.516, 0.9476], ["B", 0.4504, 0.4923, 0.4905], ["O", 0.8824, 0.8886, 0.9782], ["O", 0.0289, 0.2092, 0.9534], ["O", 0.1006, 0.117, 0.7923], ["O", 0.4454, 0.8858, 0.6812], ["O", 0.196, 0.7028, 0.454], ["O", 0.2957, 0.4965, 0.6648], ["O", 0.7872, 0.4996, 0.4945], ["Hf", 0.3691, 0.831, 0.9191], ["B", 0.8553, 0.1605, 0.5793], ["B", 0.0363, 0.8295, 0.7485], ["Hf", 0.1811, 0.6129, 0.6899], ["Hf", 0.9237, 0.3338, 0.9171], ["O", 0.6899, 0.8406, 0.8236], ["O", 0.4148, 0.9526, 0.5128], ["O", 0.853, 0.3951, 0.4321], ["Hf", 0.8227, 0.4569, 0.5695], ["O", 0.6405, 0.4897, 0.57], ["O", 0.4595, 0.8408, 0.8055], ["O", 0.2455, 0.1461, 0.8728], ["Hf", 0.6463, 0.6999, 0.9196], ["O", 0.4715, 0.129, 0.8778], ["O", 0.4164, 0.442, 0.5269], ["O", 0.634, 0.8051, 0.7327], ["B", 0.0227, 0.0197, 0.7851], ["Hf", 0.2651, 0.049, 0.4827], ["B", 0.4773, 0.7703, 0.5836], ["O", 0.2618, 0.9699, 0.6546], ["Hf", 0.0872, 0.5911, 0.7962], ["B", 0.532, 0.9646, 0.6664], ["O", 0.6354, 0.9486, 0.5193]]}, "definitions": "The barrier for holes is the channel's valence edge less the insulator's, and that for electrons is the insulator's conduction edge less the channel's. By our own rule, the glass's valence edge passes over one filled level for every 20 anions, which in oxides usually puts it 0.2 to 0.7 eV under the highest, and with nitrogen can put it further. Its conduction edge passes over up to as many empty levels that are spread over fewer than ten atoms.", "run_times": ["r²SCAN and HSE06 on the channel's crystal in our DFT code (8 atoms): 15 s on 16 vCPUs (AMD EPYC).", "melt, quench and vibrations of the glass with PET-MAD, 6 runs (110 atoms): 899 to 1,088 s each on 4 vCPUs (Intel Xeon).", "r²SCAN relaxation of the glass in our DFT code, 6 runs (110 atoms): 247 to 1,365 s each on 16 vCPUs (AMD EPYC, Intel Xeon).", "levels of the glass in our DFT code, once with HSE06 and twice with dielectric-dependent PBE0, 6 runs (110 atoms): 320 to 625 s each on 16 vCPUs (AMD EPYC, Intel Xeon).", "melt and quench of the insulator on the channel with PET-MAD, 10 runs (232 atoms): 1,276 to 3,307 s each on 16 vCPUs (AMD EPYC).", "r²SCAN relaxation of the stack in our DFT code, 10 runs (232 atoms): 201 to 681 s each on 16 vCPUs (AMD EPYC, Intel Xeon)."]}